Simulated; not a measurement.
{"formula": "FeSb(PO4)2", "space_group": "P2_1/m", "property": "magnetic ground state among collinear orders", "method": {"name": "r²SCAN+U+rVV10 (U = 2.5 eV on Fe)", "program": "dft", "known_error": "On oxides and halides with a U in our tests, it told rightly whether a magnet has a net moment or is an antiferromagnet in 158 of 184, missed measured ordered moments by 0.3 μB on average, and gave an order to 10 of 11 that really have none. Its competing phases and elements may have used any of our builds. Put on one zero, their energies agreed within 0.13 meV per atom in nine of ten, but about one magnetic run in fifty ended in another state."}, "notes": ["The moments are spins alone, and a site's is that within a sphere whose radius is about 0.4 of its atom's shortest bond.", "A label such as O2 counts that element's sites, in the structure's order.", "The values with spin–orbit coupling rest on a further run, with no atom moved and the spins started along c. All the others leave it out.", "In our tests on oxides, the gap in r²SCAN with a U missed measured ones by 0.5 eV on average, and was about as often too wide as too narrow."], "caution": "Some of these results are doubtful; see the notes after them.", "values": {"magnetic_order": "antiferromagnetic", "kind_of_order_is_decided_in_this_method": true, "net_moment_μB_per_formula_unit": 0.0, "site_moments_μB": {"Fe": [3.93, -3.93], "O2": [0.07, -0.07], "O4": [0.1, -0.1], "O5": [0.05, -0.05], "O6": [0.07, -0.07]}, "with_spin_orbit": {"sizes_of_spin_moments_μB": {"Fe": 3.93}}, "without_it_on_the_same_k_points": {"sizes_of_spin_moments_μB": {"Fe": 3.93}}, "list_of_orders": [{"order": "the ground state's order (spins opposed in none of the Fe–Fe pairs at 4.86 Å, half at 5.21 Å and half at 6.93 Å)", "energy_meV_per_magnetic_atom": -11.6}, {"order": "spins opposed in all of the Fe–Fe pairs at 4.86 Å, half at 5.21 Å and half at 6.93 Å", "energy_meV_per_magnetic_atom": -11.1}, {"order": "spins opposed in all of the Fe–Fe pairs at 4.86 Å, all at 5.21 Å and all at 6.93 Å", "energy_meV_per_magnetic_atom": -8.0}, {"order": "spins opposed in all of the Fe–Fe pairs at 4.86 Å, all at 5.21 Å and none at 6.93 Å", "energy_meV_per_magnetic_atom": -7.8}, {"order": "parallel spins", "energy_meV_per_magnetic_atom": 0}]}, "structure": {"cell": {"a": 4.86, "b": 6.319, "c": 9.874, "beta": 99.29}, "sites": [["Fe", "2e", 0.1522, 0.25, 0.2087], ["Sb", "2e", 0.2713, 0.25, 0.6723], ["P", "2e", 0.7583, 0.25, 0.3966], ["P", "2e", 0.854, 0.25, 0.8918], ["O", "2e", 0.1538, 0.25, 0.8553], ["O", "2e", 0.442, 0.25, 0.3724], ["O", "2e", 0.8603, 0.25, 0.5501], ["O", "2e", 0.8852, 0.25, 0.0479], ["O", "4f", 0.1166, 0.5678, 0.6798], ["O", "4f", 0.3025, 0.55, 0.1694]], "relaxed_in": "r²SCAN+U+rVV10 (U = 2.5 eV on Fe)", "starting_structure": "a calculated one from the Materials Project"}, "ground_state": {"method": "r²SCAN+U+rVV10", "program": "dft", "energy_above_hull_meV_per_atom": 44}, "notes_on_the_results": {"notes": ["By their coarse meshes of k-points, the list's energies can be several meV off.", "The crystal's relaxation moved far from the starting structure.", "The crystal's strongest bonds, judged by their lengths, formed layers before its relaxation, and now form a three-dimensional network.", "Spins are parallel out to 4.86 Å, and opposed in half of the Fe–Fe pairs at 5.21 Å and in all at 6.32 Å. The spins form (010) layers 3.2 Å apart, two up and two down.", "This is the lowest state found from 11 collinear starts. The list's distances and energies, per Fe, are from rougher runs with fewer k-points, on the structure relaxed from parallel spins. With the full k-points, and relaxed only where that promised a gain, this state lies 11.6 meV per Fe below parallel spins. Relaxing this order promised next to no gain, so its structure is the one to which the parallel start relaxed. The list leaves out further states, from −7.6 up."]}}